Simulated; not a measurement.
{"material": "amorphous Ta₆₅Zr₂₇Si₈ oxide", "nominal_atomic_percent": {"O": 69.92, "Si": 2.41, "Ta": 19.55, "Zr": 8.12}, "how_its_cells_were_made": "The learned potential PET-MAD-S 1.6 cooled 6 melts of about 102 atoms (starting temperature 4100 to 4500 K) at 91 to 99 K/ps, with its pressure corrected to DFT's, to 45% of their starting temperature, and then to 300 K in a few ps. VASP, in r²SCAN+rVV10 without spin, then relaxed each glass's atoms and volume at 0 K. Springs kept the hot anions from pairing. So fast a quench leaves more disorder than a real glass has, and the composition may really crystallise or unmix.", "cell": "Number 3 of 6. One cell's values scatter about the glass's.", "atoms_in_the_cell": {"O": 72, "Si": 2, "Ta": 20, "Zr": 9}, "structure": {"method": "A learned potential's quench, last relaxed in r²SCAN+rVV10 by our DFT code.", "cubic_cell_side_angstrom": 11.027, "positions_angstrom": {"O": [[1.52, 3.78, 9.94], [8.28, 10.15, 9.19], [4.13, 2.01, 10.31], [10.44, 9.52, 4.46], [8.85, 8.31, 3.11], [6.4, 4.82, 4.8], [7.55, 1.01, 3.37], [4.74, 8.9, 8.06], [1.64, 7.22, 4.83], [6.99, 1.91, 9.85], [4.72, 9.42, 1.11], [0.82, 8.51, 8.18], [4.98, 3.54, 3.09], [10.32, 3.8, 9.1], [10.46, 10.92, 7.36], [7.16, 3.41, 1.74], [0.69, 0.46, 2.58], [1.78, 9.81, 5.91], [5.36, 1.33, 4.38], [7.45, 4.57, 8.68], [9.43, 1.69, 10.39], [4.36, 7.44, 2.8], [2.38, 10.44, 0.56], [7.02, 6.02, 10.95], [0.27, 8.95, 1.38], [2.98, 3.51, 7.94], [1.95, 2.8, 2.85], [1.86, 6.1, 8.14], [4.38, 9.47, 5.11], [6.66, 6.48, 7.33], [8.96, 5.0, 3.1], [0.35, 4.55, 1.06], [2.65, 0.64, 4.37], [0.4, 4.43, 3.74], [3.16, 5.22, 3.59], [9.16, 7.29, 9.06], [4.25, 7.17, 0.01], [2.36, 9.15, 3.22], [10.14, 2.47, 1.87], [2.6, 10.42, 8.67], [5.5, 3.37, 7.06], [3.46, 3.19, 5.38], [1.8, 6.77, 1.77], [6.44, 6.07, 2.27], [4.26, 1.37, 2.07], [6.44, 8.01, 9.51], [7.59, 8.98, 0.71], [8.74, 2.19, 7.63], [0.15, 5.46, 6.31], [3.03, 7.8, 6.78], [6.35, 0.73, 1.06], [8.41, 0.56, 5.71], [3.16, 4.46, 0.93], [0.88, 1.59, 0.09], [8.09, 8.97, 6.97], [8.91, 4.1, 0.0], [4.71, 6.58, 5.12], [8.89, 6.65, 5.05], [3.85, 1.21, 7.02], [7.18, 9.37, 4.58], [4.47, 5.42, 9.12], [0.1, 0.96, 4.81], [2.3, 8.24, 10.15], [6.01, 10.8, 6.83], [9.52, 10.61, 0.93], [5.85, 10.65, 9.8], [8.56, 4.42, 6.27], [0.17, 10.04, 9.93], [9.28, 6.7, 1.01], [0.44, 2.61, 6.9], [9.75, 2.93, 4.74], [10.37, 8.08, 6.45]], "Si": [[3.97, 2.79, 6.87], [1.55, 9.42, 9.31]], "Ta": [[6.77, 4.74, 6.62], [1.13, 10.29, 4.23], [6.49, 9.68, 8.32], [6.81, 0.1, 5.01], [3.48, 7.95, 4.6], [1.87, 5.0, 2.18], [6.22, 1.99, 2.51], [8.37, 2.95, 9.29], [3.51, 2.13, 3.79], [9.37, 8.52, 1.42], [0.08, 2.39, 3.38], [8.92, 8.49, 5.11], [9.82, 4.91, 4.83], [1.12, 7.21, 6.64], [10.86, 3.19, 10.94], [7.5, 6.51, 9.15], [0.44, 10.9, 0.77], [8.11, 5.11, 1.42], [5.05, 5.49, 3.56], [10.06, 1.43, 6.44]], "Zr": [[3.53, 3.83, 10.07], [9.83, 9.16, 8.19], [3.68, 7.16, 8.87], [2.84, 8.41, 1.21], [3.61, 10.29, 6.89], [4.38, 0.31, 0.28], [0.98, 4.17, 7.97], [7.88, 0.25, 10.82], [5.89, 7.73, 0.93]]}}, "density": {"method": "The volume that VASP's r²SCAN+rVV10 gave after the learned potential's quench.", "known_error": "It was 4% from the measured density (root mean square) in 45 oxide glasses and dense films.", "g_per_cm3": 7.0}, "thermal_conductivity": {"method": "Calculated by the harmonic theory of Allen and Feldman, in r²SCAN+rVV10 without spin, by our plane-wave PAW DFT code. That relaxed the cell's atoms again at its volume, to 0.003 eV/Å, and found its force constants by perturbation theory, at 500 eV and Γ. They were interpolated to 4×4×4 wavevectors, with the long-ranged forces of the Born charges. A mode's diffusivity sums its couplings to the others by the heat flux, and we gave that sum's delta function a Gaussian's standard deviation of 1.1 meV, which is four spacings of the lower half of the modes. The modes have Bose–Einstein statistics, and the structure is frozen at every temperature. Anharmonicity, the long free paths of sound waves, any electrons' heat and a film's interfaces are left out.", "known_error": "It usually reads low, and it failed its check on films. For about 55 bulk oxide glasses at room temperature, it gave a median 0.8 of the measured value, and 0.65 to 1.1 for eight in ten. About a quarter of those were measured as diffusivities, which we multiplied by our own heat capacities. For 19 oxide and nitride films the median was 0.8 too, but that range was 0.5 to 1.6, and it predicted the changes between one laboratory's films no better than assuming none. In–Zn and In–Ga–Zn oxides read 0.45 to 0.75, and no oxide of Hf or Zr could be checked. Other temperatures are nearly unchecked, and the cold values can be much lower still, as Si₃N₄'s was at 100 K.", "at_300_k_w_per_m_k": 0.815, "along_x_y_and_z_at_300_k_w_per_m_k": [0.792, 0.823, 0.829], "by_temperature_w_per_m_k": {"100 K": 0.405, "150 K": 0.56, "200 K": 0.673, "250 K": 0.755, "300 K": 0.815, "400 K": 0.893, "500 K": 0.938, "600 K": 0.965}}, "dielectric_response": {"method": "Perturbation theory in r²SCAN+rVV10 by our DFT code, on a shifted 2×2×2 mesh, with the ions' part from the harmonic modes at Γ. One soft mode can dominate that part in a cell.", "known_error": "These weren't themselves checked against measurements. In 356 oxide cells both constants were a median 2% above those of a method in VASP, whose static constant erred by about 25% against measured oxides. That one was 1.6 to 1.8 times too high for five of nine films with much La or Zr, and only 0.4 to 0.6 of the four highest measured constants, those of Nb₂O₅, SrTa₂O₆, LaLuO₃ and a bismuth borate.", "electronic_dielectric_constant": 4.41, "static_dielectric_constant": 20.2, "mean_born_charges_e": {"O": -2.49, "Si": 3.95, "Ta": 6.17, "Zr": 5.37}}, "run_times": ["r²SCAN+rVV10 relaxation, perturbation theory with a field and Allen–Feldman sums in our DFT code (103 atoms): 544 s on 16 vCPUs (AMD EPYC)."]}